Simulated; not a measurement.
{"formula": "Rb2PdBr2Cl2", "space_group": "Cmmm", "property": "effective masses", "method": {"name": "r²SCAN+rVV10 without spin–orbit coupling or phonons, as the bare bands' conductivity masses, averaged over each edge's carriers at 300 K", "program": "The DFT code and BoltzTraP2 26.3.1"}, "notes": ["A carrier's mass is the harmonic mean over directions.", "The distance to the next band is the least at one k-point, among the states within 0.1 eV of the edge.", "Coordinates of k are in the reciprocal axes of the conventional cell.", "The remaining notes are on the crystal's structure and ground state.", "In our tests on compounds of Rh, Ir, Pd, Pt or Au with oxygen or a halogen, the gap in r²SCAN+rVV10 was typically 30 to 50% narrower than HSE06's, which may itself be too wide."], "caution": "Some of these results are doubtful; see the notes after them.", "structure": {"cell": {"a": 9.804, "b": 10.857, "c": 4.365}, "sites": [["Rb", "4e", 0.25, 0.25, 0], ["Pd", "2c", 0.5, 0, 0.5], ["Br", "4h", 0.249, 0, 0.5], ["Cl", "4j", 0, 0.2865, 0.5]], "relaxed_in": "r²SCAN+rVV10", "starting_structure": "a calculated one, made by putting other elements into a structure from the Materials Project or the Crystallography Open Database and relaxing it with the learned potential PET-OMat"}, "values": {"electron_mass_mₑ": 0.96, "electron_masses_by_direction_mₑ": {"along a": 0.56, "along b": 0.8, "along c": 10}, "electron_density_of_states_mass_mₑ": 1.5, "effective_density_of_conduction_states_at_300_K_per_cm3": 4.7e+19, "conduction_bottom_at": "zone-boundary point k = (0, 1, 0)", "distance_to_the_next_conduction_band_eV": 3.89, "hole_mass_mₑ": 5.2, "hole_masses_by_direction_mₑ": {"along c": 1.9, "along a": 29, "along b": 33}, "hole_density_of_states_mass_mₑ": 5.9, "effective_density_of_valence_states_at_300_K_per_cm3": 3.6e+20, "valence_top_at": "zone-boundary point k = (0, 1, 0)", "distance_to_the_next_valence_band_eV": 0.16}, "ground_state": {"method": "r²SCAN+rVV10", "program": "dft", "energy_above_hull_meV_per_atom": 0, "magnetic_order": "none"}, "notes_on_the_results": {"notes": ["The gap of these bands, 1.54 eV, is well under HSE06's with spin–orbit coupling, 2.66, so their edges may be other states than the real ones, or have other shapes."], "on_the_method": {"known_error": "We have no test on bands as narrow as its holes', whose masses depend strongly on the functional, and whose real carriers often hop as small polarons."}}, "run_times": {"this_property": ["r²SCAN+rVV10 single point with band energies (7 atoms, 48 k-points, bands at 52 k-points): 11 s on 4 vCPUs (AMD EPYC).", "r²SCAN+rVV10 single point with band energies, 4 runs (7 atoms, 48 k-points): from 7 s (bands at 250 k-points) to 12 s (bands at 320 k-points) on 16 vCPUs (AMD EPYC), summing to 37 s.", "BoltzTraP2, band interpolation and Boltzmann transport (7 atoms, 5 bands, 520 irreducible k-points): 5 s on 4 vCPUs (Intel Xeon).", "Together these used 11 vCPU-minutes."]}}